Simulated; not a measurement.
{"formula": "LaIr2P2", "space_group": "P4/nmm", "property": "orbital make-up of the electronic states", "method": {"name": "r²SCAN, with Löwdin's projections of the states", "program": "our DFT code", "known_error": "In our tests on 61 crystals, our DFT code and VASP agreed within 0.05 eV on a centre and 1 point on a share nine times in ten, but another choice of orbitals often changes a share by 10 to 60% of itself, and typically moves a centre by 0.1 eV, or by 0.3 for an early metal's d and 0.7 for a metal's p."}, "notes": ["Our DFT code projects the states on free atoms' orbitals, made orthogonal by Löwdin's method, and our own script averages over energy, so counts and shares are approximate.", "A shell's centre is the mean energy of the middle 80% of its filled states, over all its element's atoms, and its marks are the means around their 10% and 90% points. Its count includes its share of the bonds, so a formally empty shell has one too.", "Energies are from the Fermi level, and states are counted down to −12 eV, or −17 for La 5d and P 3p. A shell may have gaps between its marks, so its centre is a mean and needn't be a level. Weight in a distant band can pull a mark far out, and the centre too.", "Densities of states are of both spins, and are converged to about 5%, except beside narrow peaks and in dips. Those at the Fermi level are averaged over about 0.1 eV, so beside a steep edge they take in its tail.", "The rest of the states lies in shells that aren't named, such as most elements' outer s, or in no orbital, as between the atoms. Most metals' empty p shells aren't projected on, so their neighbours' counts and shares take in part of that weight.", "The d shell of La is wide enough to take in part of the neighbours' states, so its weight in the filled states and at the Fermi level can be too high.", "The f shell of La is empty in the free atom, so its count is mixed in from other states, and its weight in the filled states and at the Fermi level depends much on the projection.", "These states are calculated without spin–orbit coupling, which would split Ir 5d."], "caution": "The crystal's structure or ground state is in some doubt; see the notes after the results.", "structure": {"origin_choice": 2, "cell": {"a": 4.195, "c": 9.667}, "sites": [["La", "2c", 0.25, 0.25, 0.2579], ["Ir", "2a", 0.75, 0.25, 0], ["Ir", "2c", 0.25, 0.25, 0.6109], ["P", "2b", 0.75, 0.25, 0.5], ["P", "2c", 0.25, 0.25, 0.8614]], "relaxed_in": "r²SCAN", "starting_structure": "a calculated one from the Open Quantum Materials Database"}, "values": {"filled_shells": {"La 5d": {"electrons_per_atom": 2.4, "centre_eV": -3.29, "lower_mark_eV": null, "upper_mark_eV": -0.5}, "La 4f": {"electrons_per_atom": 0.2, "centre_eV": -2.18, "lower_mark_eV": -5.9, "upper_mark_eV": -0.2}, "Ir 5d": {"electrons_per_atom": 7.8, "centre_eV": -3.6, "lower_mark_eV": -6.3, "upper_mark_eV": -1.4}, "P 3p": {"electrons_per_atom": 3.5, "centre_eV": -5.09, "lower_mark_eV": -7.7, "upper_mark_eV": -1.2}}, "states_at_the_fermi_level_per_eV_per_atom": 0.37, "mean_states_per_eV_per_atom_in_ranges_from_the_fermi_level": {"−1.5 to 0 eV": 0.49, "−0.3 to 0 eV": 0.43, "0 to 0.3 eV": 0.35, "0 to 1.5 eV": 0.36}, "shares_at_the_fermi_level_percent": {"Ir 5d": 34, "La 5d": 24, "P 3p": 24, "La 4f": 5, "the rest": 12}, "states_at_the_fermi_level_per_eV_per_atom_of_its_element": {"La 5d": 0.45, "La 4f": 0.096, "Ir 5d": 0.31, "P 3p": 0.22}}, "ground_state": {"method": "r²SCAN", "program": "our DFT code", "energy_above_hull_meV_per_atom": 19, "magnetic_order": "none"}, "notes_on_the_results": {"notes": ["Part of La 5d lies far down, among the s bands, which pull its lower mark down to −9.9 eV, so that isn't given as a value.", "Within 1.5 eV of the Fermi level the density of states, per eV and atom and averaged over about 0.1 eV, is highest (0.69) at the lower end of that range. Within 1.5 eV of the Fermi level it is lowest (0.23) at +1.25 eV.", "The remaining notes are on the crystal's structure and ground state.", "The crystal lies 19 meV per atom above another structure of this formula, one from our own calculations in space group C2."]}, "run_times": {"this_property": ["Our DFT code, r²SCAN single point with density of states (10 atoms, 324 k-points, 1,792-point k-mesh for the density of states): 17 s on 16 vCPUs (AMD EPYC)."]}}